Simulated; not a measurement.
{"formula": "CaRhIrGa2", "space_group": "P4/nmm", "property": "Bader charges", "method": {"name": "r²SCAN, with Bader's analysis of the density", "program": "our DFT code", "known_error": "In our tests on over 100 crystals, our DFT code's and VASP's mean charges of an element differed by 0.01 e in the median, and by about 0.3 e at most, in perchlorates, where our DFT code's match a calculation with all the electrons."}, "notes": ["Sites are numbered by element in the order of the structure's list, and are given only where an element's atoms differ by 0.05 e or more.", "A Bader charge is not an oxidation state: in a salt it's usually smaller, and in an alloy it also counts how the atoms share the space.", "Our own script averages the atoms' charges, and gives any maximum of the density on a bond between two like atoms of a non-metal or metalloid to those atoms.", "Electrons between the atoms, as in an electride, count as an atom's unless the density has a maximum there.", "The values leave out spin–orbit coupling."], "structure": {"origin_choice": 2, "cell": {"a": 4.261, "c": 9.978}, "sites": [["Ca", "2c", 0.25, 0.25, 0.24], ["Rh", "2a", 0.75, 0.25, 0], ["Ir", "2c", 0.25, 0.25, 0.6302], ["Ga", "2b", 0.75, 0.25, 0.5], ["Ga", "2c", 0.25, 0.25, 0.8771]], "relaxed_in": "r²SCAN", "starting_structure": "a calculated one from the Open Quantum Materials Database"}, "values": {"mean_charges_e": {"Ca": 1.45, "Rh": -0.82, "Ir": -1.47, "Ga": 0.42}, "charges_of_unlike_sites_e": {"Ga1": 0.52, "Ga2": 0.31}, "mean_basin_volumes_Å3": {"Ca": 13.4, "Rh": 21.0, "Ir": 27.2, "Ga": 14.5}}, "ground_state": {"method": "r²SCAN", "program": "our DFT code", "energy_above_hull_meV_per_atom": 0, "magnetic_order": "none"}, "run_times": {"this_property": ["Our DFT code, r²SCAN single point with Bader charges (10 atoms, 486 k-points): 34 s on 4 vCPUs (AMD EPYC)."]}}